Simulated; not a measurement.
{"formula": "AgZn3F8", "space_group": "Cm", "property": "refractive index and optical absorption", "method": {"name": "r²SCAN by independent particles, moved to HSE06's gap, without excitons, local fields, phonons or spin–orbit coupling", "program": "dft", "known_error": "We have no test on magnets, and in our tests on 54 other crystals with direct gaps over 1.2 eV, it missed the refractive index measured below the gap by 3% on average."}, "notes": ["The onsets share the error of HSE06's gap. We have no test on such magnets, and in our tests on 44 magnetic insulators of 3d metals HSE06 missed the measured gap by 0.7 eV on average.", "Coordinates of k are in the reciprocal axes of the conventional cell.", "The remaining notes are on the crystal's structure and ground state.", "r²SCAN can choose the wrong magnetic order, or give one to a crystal that really has none."], "caution": "Some of these results are doubtful; see the notes after them.", "values": {"refractive_index_at_long_wavelengths": 1.62, "electronic_permittivity": 2.63, "refractive_index_at_589_nm": 1.73, "refractive_index_at_589_nm_by_polarisation": {"along b": 1.6, "at 36° from c": 1.65, "at 43° from a": 1.94}, "birefringence_at_long_wavelengths": 0.197, "birefringence_at_589_nm": 0.34, "abbe_number": null, "onset_of_direct_absorption_at_1_per_μm_eV": 2.55, "onset_above_band_gap_eV": 0.2, "onset_of_direct_absorption_at_10_per_μm_eV": 2.58, "direct_absorption_at_589_nm_per_μm": 0, "efficiency_of_an_ideal_solar_cell_0.5_μm_thick_by_direct_absorption_percent": 10.5}, "structure": {"cell": {"a": 12.468, "b": 3.994, "c": 6.457, "beta": 96.57}, "sites": [["Ag", "2a", 0, 0, 0], ["Zn", "2a", 0.1408, 0, 0.4745], ["Zn", "2a", 0.308, 0, 0.8685], ["Zn", "2a", 0.4462, 0, 0.4643], ["F", "2a", 0.1461, 0, 0.1707], ["F", "2a", 0.1538, 0, 0.783], ["F", "2a", 0.299, 0, 0.5367], ["F", "2a", 0.4052, 0, 0.1474], ["F", "2a", 0.4733, 0, 0.7868], ["F", "2a", 0.6087, 0, 0.4561], ["F", "2a", 0.8359, 0, 0.8728], ["F", "2a", 0.9716, 0, 0.4378]], "relaxed_in": "r²SCAN", "starting_structure": "a calculated one from the Alexandria database"}, "ground_state": {"method": "r²SCAN", "program": "dft", "energy_above_hull_meV_per_atom": 94, "magnetic_order": "ferromagnetic", "kind_of_order_is_decided_in_this_method": false}, "notes_on_the_results": {"notes": ["Every transition is moved up by 1.67 eV, which makes the least direct gap 2.55 eV, as in HSE06. The band gap in HSE06 is 2.35 eV, and without a phonon or the flip of a spin nothing is absorbed between the two.", "The transition across r²SCAN's least direct gap, at a point near k = (0, 0.45, 0.5), is weak: its Kane energy 2|p|²/m is 0.04 eV, as a mean over polarisations. No transition at that point up to 3.0 eV higher has a mean Kane energy of 1 eV. But absorption is strong just above that gap, so the transition across the least direct gap doesn't describe the edge.", "The polarisations' onsets lie close together: their spread, from where one reaches 1 per μm to where all do, is 0.02 eV.", "Up to 10 eV, the mean ε₂, smoothed by 0.1 eV, has peaks of 1.7 at 2.7 eV, 0.81 at 3.2 eV and 0.95 at 5.1 eV.", "The mean index rises by 0.5599 from 656 to 486 nm, for an Abbe number of 1.3, which doesn't count, since the crystal absorbs at or near those wavelengths.", "Sunlight (AM1.5G) offers 8.3 mA/cm² above the band gap of 2.35 eV, of which a film 500 nm thick on a mirror, with no reflection at its front, absorbs 5.6 by direct transitions. With only the radiative loss of a perfect absorber with that gap, a film's efficiency would be 10.5%. That is as uncertain as the absorption near the edge.", "The shift exceeds the gap that it corrects, so the strength of the absorption near the edge is uncertain. Where that absorption is strong, the index is uncertain too, even at long wavelengths. In a magnet one shift for all transitions is crude, and those within an ion's own shell, which colour many such crystals, are missing.", "The remaining notes are on the crystal's structure and ground state.", "The magnetic order is undecided, since the lowest states are too close to rank with confidence.", "The gap depends on the order: in r²SCAN and on the same k-points, another state, with opposed spins and no net moment, has a gap that is 0.05 eV wider.", "Without a U, the gap in r²SCAN of a compound with moments on an open d shell can be several times too narrow."]}, "run_times": {"this_property": ["HSE06 single point with band energies (12 atoms, 48 k-points, bands at 5 k-points, spin-polarised): 40 s on 16 vCPUs (AMD EPYC).", "r²SCAN single point with independent-particle optics (12 atoms, 288 k-points, 144-point k-mesh for the optics, 92 bands, k·p interpolation between the k-points, spin-polarised): 37 s on 16 vCPUs (AMD EPYC).", "r²SCAN single point with independent-particle optics (12 atoms, 288 k-points, 1 k-point for the optics, 16 empty bands, spin-polarised): 44 s on 16 vCPUs (AMD EPYC).", "Together these used 32 vCPU-minutes."]}}